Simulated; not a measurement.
{"formula": "Sr2V2O4(SeO3)3", "space_group": "P2_1/c", "property": "relaxed structure and formation energy", "method": {"name": "r²SCAN", "program": "dft", "known_error": "On oxides and halides in our tests, it missed measured formation enthalpies by 0.07 eV per atom and volumes by 1% on average. Its competing phases and elements may have used any of our builds. Put on one zero, their energies agreed within 0.13 meV per atom in nine of ten, but about one magnetic run in fifty ended in another state."}, "notes": ["A learned potential took the relaxation's first steps, and DFT finished it. No distortion of lower symmetry was looked for, except any that an order of spins or orbitals brings, so the crystal may be unstable against one.", "The hull is built from a list of measured and predicted phases of these elements, in the same method. Most of those were relaxed by a learned potential and then loosely by DFT, which in a few left the potential's cell as it was.", "In our tests the cohesive energies of 22 transition metals missed by 0.4 eV per atom on average, and a compound carries its elements' errors in proportion.", "A label such as Sr1 counts that element's sites, in the structure's order.", "Our list of phases has no other structure of this formula, so none was compared.", "In our tests on thirteen oxides of pentavalent V, the gap in r²SCAN was from 13% narrower than the measured one to 30% wider, and more often wider."], "values": {"formation_energy_eV_per_atom": -2.024, "energy_above_hull_meV_per_atom": 0, "cohesive_energy_eV_per_atom": 4.9, "band_gap_eV": 2.77, "gap_is_direct": false, "least_direct_gap_eV": 2.8, "density_g_per_cm3": 3.97, "volume_Å3_per_atom": 15.1, "magnetic_order": "none", "dimensions_of_bonding": 3, "is_polar": false, "nearest_neighbours_Å": {"V–O": 1.6, "Se–O": 1.67, "Sr–O": 2.5}, "neighbours": {"Sr1": "8 O at 2.50 to 2.78 Å", "Sr2": "8 O at 2.54 to 2.66 Å [1 more O at 3.31 Å]", "V1": "5 O (2 at 1.61 to 1.66 and 3 at 1.95 to 2.01 Å, the nearest two 109° apart)", "V2": "6 O (2 at 1.60 to 1.67 and 4 at 1.95 to 2.30 Å, the nearest two 108° apart) [VO₆ octahedron, uneven bonds, angles 78 to 108°]", "Se1, Se2 and Se3": "3 O at 1.67 to 1.77 Å [SeO₃ trigonal pyramid]", "O1, O6 and O11": "1 Se at 1.67 to 1.68 Å and 2 Sr at 2.50 to 2.71 Å", "O2": "1 V at 1.66 Å and 2 Sr at 2.58 and 2.72 Å", "O3, O4, O5 and O12": "1 Se at 1.72 to 1.77 Å, 1 V at 1.95 to 2.01 Å (Se–O–V 116 to 132°) and 1 Sr at 2.57 to 2.78 Å", "O7": "1 V at 1.61 Å and 1 Sr at 2.63 Å", "O8": "1 Se at 1.72 Å, 1 V at 2.20 Å (Se–O–V 108°) and 2 Sr at 2.60 and 2.66 Å", "O9": "1 V at 1.60 Å", "O10": "1 Se at 1.73 Å and 1 V at 1.95 Å (Se–O–V 130°)", "O13": "2 V at 1.67 and 2.30 Å (97° apart) and 1 Sr at 2.54 Å"}, "shortest_distances_of_other_pairs_Å": {"V–V": 2.99, "Sr–V": 3.59}, "lowest_mixture_of_other_formulas": [{"formula": "Sr4V2O4(Se2O5)(SeO3)4", "space_group": "Fdd2", "share_of_atoms": 0.825, "formation_energy_eV_per_atom": -1.922, "structure_is_from": "the Materials Project"}, {"formula": "V2O5", "space_group": "P4/n", "share_of_atoms": 0.175, "formation_energy_eV_per_atom": -2.478, "structure_is_from": "our own calculations"}], "energy_above_that_mixture_meV_per_atom": -5}, "measured": ["Measured at an unlisted temperature: a = 14.739 Å, b = 9.788 Å, c = 8.440 Å and β = 96.88° (Yeon et al., Inorganic Chemistry, 2011; COD 4327888). The relaxed volume is 0.1% smaller. In the measured cell, the relaxed fractional coordinates put every atom within 0.06 Å of its measured place.", "Measured: band gap 2.96 eV (powder, UV-vis diffuse reflectance).", "Measured: volume 15.11 Å³/atom (296 K, diffraction)."], "structure": {"cell": {"a": 14.836, "b": 9.741, "c": 8.42, "beta": 96.82}, "sites": [["Sr", "4e", 0.0409, 0.183, 0.1443], ["Sr", "4e", 0.3522, 0.2198, 0.5934], ["V", "4e", 0.1349, 0.5061, 0.0415], ["V", "4e", 0.4167, 0.5552, 0.4032], ["Se", "4e", 0.1463, 0.6757, 0.7096], ["Se", "4e", 0.2121, 0.0399, 0.9049], ["Se", "4e", 0.4189, 0.5442, 0.7984], ["O", "4e", 0.0624, 0.5903, 0.5996], ["O", "4e", 0.0684, 0.1087, 0.44], ["O", "4e", 0.1087, 0.6607, 0.8965], ["O", "4e", 0.1118, 0.656, 0.1958], ["O", "4e", 0.1374, 0.0992, 0.7404], ["O", "4e", 0.192, 0.1539, 0.0445], ["O", "4e", 0.2379, 0.0195, 0.5061], ["O", "4e", 0.3124, 0.1045, 0.8541], ["O", "4e", 0.3515, 0.6666, 0.3081], ["O", "4e", 0.3654, 0.5587, 0.6056], ["O", "4e", 0.3982, 0.1201, 0.3348], ["O", "4e", 0.4658, 0.0438, 0.7272], ["O", "4e", 0.485, 0.132, 0.0335]], "relaxed_in": "r²SCAN", "before_relaxation": {"source": "a measured one from the Crystallography Open Database", "space_group": "P2_1/c", "cell": {"a": 14.739, "b": 9.788, "c": 8.44, "beta": 96.88}, "sites": [["Sr", "4e", 0.0398, 0.1821, 0.144], ["Sr", "4e", 0.3528, 0.2213, 0.5956], ["V", "4e", 0.1344, 0.5081, 0.0415], ["V", "4e", 0.4151, 0.5546, 0.4024], ["Se", "4e", 0.1465, 0.6762, 0.7096], ["Se", "4e", 0.2102, 0.0431, 0.904], ["Se", "4e", 0.4184, 0.5423, 0.7988], ["O", "4e", 0.0635, 0.5898, 0.5992], ["O", "4e", 0.0684, 0.1061, 0.4384], ["O", "4e", 0.1089, 0.6619, 0.8946], ["O", "4e", 0.1111, 0.6579, 0.1935], ["O", "4e", 0.1356, 0.1, 0.7405], ["O", "4e", 0.1909, 0.1578, 0.0419], ["O", "4e", 0.2385, 0.0183, 0.5083], ["O", "4e", 0.3116, 0.1045, 0.8529], ["O", "4e", 0.3493, 0.6672, 0.3085], ["O", "4e", 0.3638, 0.5543, 0.6076], ["O", "4e", 0.3989, 0.1208, 0.3375], ["O", "4e", 0.4663, 0.0436, 0.726], ["O", "4e", 0.4867, 0.1338, 0.0335]]}}, "notes_on_the_results": {"notes": ["Through its 8 O, Sr1 shares edges with 1 Sr, 1 V and 1 Se, and corners with 3 Sr, 3 V and 4 Se. Through its 8 O, Sr2 shares edges with 2 Sr, 2 V and 1 Se, and corners with 1 Sr, 2 V and 4 Se. Through its 5 O, V1 shares an edge with 1 Sr, and corners with 4 Sr and 3 Se. Through its 6 O, V2 shares edges with 2 Sr and 1 V, and corners with 1 Sr and 3 Se. Through its 3 O, Se1 shares an edge with 1 Sr, and corners with 2 Sr and 2 V. Through its 3 O, Se2 shares an edge with 1 Sr, and corners with 3 Sr and 2 V. Through its 3 O, Se3 shares corners with 3 Sr and 2 V.", "The formation energy is relative to fcc Sr (ferromagnetic in r²SCAN, unlike the real metal; the moments lower that metal by about 8 meV per Sr atom), bcc V, trigonal Se and O₂ molecules.", "The V₂O₅ in the mixture lies 12 meV per atom below a measured form, which is in space group Pmmn (COD 2020756).", "The relaxed crystal is itself among the listed phases, one from the Materials Project, and the Materials Project or the COD lists a sample in its space group.", "No moments survive from a start with parallel spins.", "The band gap is indirect, from a point near k = (0, 0, 0.33) to the zone-boundary point k = (0.5, 0, 0). The least direct gap lies at the zone-boundary point k = (0.5, 0, 0). Here k is in the reciprocal axes of the conventional cell."]}, "run_times": {"relaxation_and_ground_state": ["The learned potential PET-OMat, first guess at the structure, which DFT may not use (80 atoms): 15 s on 4 vCPUs (AMD EPYC).", "r²SCAN single point, 2 runs (80 atoms): 34 s (36 k-points) and 41 s (12 k-points, spin-polarised) on 16 vCPUs (AMD EPYC).", "r²SCAN relaxation (80 atoms, 12 k-points, 9 steps): 55 s on 16 vCPUs (AMD EPYC).", "r²SCAN single point with band energies, 2 runs (80 atoms, 12 k-points): 43 s (bands at 20 k-points) and 53 s (bands at 35 k-points) on 16 vCPUs (AMD EPYC).", "Together these used 61 vCPU-minutes."]}}